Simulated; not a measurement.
{"formula": "Sr2Au3Zn4Ga", "space_group": "P-4m2", "property": "optical response and colour of a metal", "method": {"name": "r²SCAN", "program": "dft", "known_error": "In our tests on 21 metals, its reflectance near 633 nm missed the measured one by 4 percentage points in the median, but by 19 to 28 in copper, TiN and AuAl₂, and in an earlier test by 38 in VN."}, "notes": ["The spectrum is that of independent particles, without local fields or spin–orbit coupling. The free electrons' damping isn't calculated, but taken as 0.1 eV. The transitions between bands are smeared by 0.1 eV, and their lifetimes, which would smooth peaks and dips, are left out.", "A reflectance is a flat surface's at normal incidence, and the colour is that of its mirror reflection in daylight. They and ε are means over polarisations. The film is free-standing and has that mean ε, and the sunlight is AM1.5G. The sphere is far smaller than the wavelength, and a value for a range is a mean over photon energy.", "r²SCAN puts the filled d bands of Au too high, so any transitions from them begin too low, in a true metal by some tenths of an eV.", "The lowest plasmon is taken as the first energy at which ε₁ rises through zero with an ε₂ under 2, or under 5 if that zero is sharp. The strongest peak of energy loss can lie far higher. Over 8 eV ε₁ often grazes zero, so the plasmon can be many eV wide, and another zero could have counted. Its energy hasn't been tested against measurement."], "values": {"unscreened_plasma_energy_of_free_electrons_eV": 5.05, "least_unscreened_plasma_energy_over_polarisations_eV": 3.48, "polarisation_of_plasmon_and_onset": "across c", "lowest_plasmon_eV": 10.8, "interband_onset_eV": null, "reflectance_percent": {"450 nm": 71, "550 nm": 71, "633 nm": 71, "650 nm": 72}, "permittivity_at_633_nm": {"ε1": -15, "ε2": 17}, "interband_ε2": {"0.5 eV": 82, "0.75 eV": 38, "1 eV": 36, "1.25 eV": 32, "1.5 eV": 28, "2 eV": 17, "3 eV": 5.0, "5 eV": 5.8}, "plasmonic_quality_−ε1/ε2_at_633_nm": 0.86, "colour_CIELAB": {"L*": 88, "a*": -1, "b*": 0, "C*": 1}, "sunlight_absorbed_by_an_opaque_piece_percent": 27, "daylight_through_a_10_nm_film_percent": 25, "width_of_hyperbolic_range_eV": 0.0, "absorption_of_a_small_sphere_in_water_um2_per_um3": {"400 to 700 nm": 20, "700 to 1350 nm": 3.9}, "mean_interband_ε2_from_800_to_2500_nm": 39}, "structure": {"cell": {"a": 4.408, "c": 10.802}, "sites": [["Sr", "2g", 0, 0.5, 0.247], ["Au", "1a", 0, 0, 0], ["Au", "2g", 0, 0.5, 0.6321], ["Zn", "1c", 0.5, 0.5, 0.5], ["Zn", "1d", 0, 0, 0.5], ["Zn", "2g", 0, 0.5, 0.8718], ["Ga", "1b", 0.5, 0.5, 0]], "relaxed_in": "r²SCAN", "starting_structure": "a calculated one from the Alexandria database"}, "ground_state": {"method": "r²SCAN", "program": "dft", "energy_above_hull_meV_per_atom": 16, "magnetic_order": "none"}, "notes_on_the_results": {"notes": ["The free electrons' plasma energy is 5.05 eV (5.7 across c and 3.5 along c). The plasmon is given for light polarised across c, where the crystal conducts best. That polarisation's ε₁ first rises through zero at 4.51 eV, but with an ε₂ of 3.6 that is too damped to count as a plasmon. With such a loss a zero counts only if its width is under a fifth of its energy, and this one's width is 1.58 eV. The lowest zero that is sharp, or has little loss, is the plasmon at 10.80 eV.", "Up to 8 eV, the mean ε₂ of the transitions between bands has a local peak of 5.8 at 5.0 eV. For light polarised across c, the ε₂ of the transitions between bands is already over 1 at 0.3 eV, the lowest energy that is looked at, so no onset is given. A clear window, in which it stays under 1 just above the plasmon, is looked for only where the plasmon lies under 5 eV.", "Between 0.5 and 5 eV, a small sphere of it in water absorbs with its most prominent peak at 3.63 eV, where its cross-section for each volume is 102 μm² per μm³ and ε is −3.5 + 3.2i for the polarisation that absorbs most. The sphere's plasmon needs ε₁ near −3.5 and a small ε₂.", "From 3.88 eV to 4.43 eV, ε₁ is negative for one polarisation and positive for another, and that is the widest of several such stretches. But to count as hyperbolic it has to be larger in size than ε₂ in both, and no such range is 0.05 eV wide. Within that stretch it comes nearest at 4.08 eV, where ε is −1.6 + 3.3i across c and 1.9 + 4.5i along c."]}, "run_times": {"this_property": ["r²SCAN single point with independent-particle optics (10 atoms, 294 k-points, 147-point k-mesh for the optics, 143 bands, k·p interpolation between the k-points): 91 s on 4 vCPUs (AMD EPYC)."]}}